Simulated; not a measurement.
{"formula": "LiMgVO4", "space_group": "Cmcm", "property": "relaxed structure and ground state", "method": {"name": "HSEsol", "program": "dft", "in_general": "The crystal is relaxed with density functional theory in a plane-wave PAW code, using HSEsol, a hybrid of PBEsol with a quarter of exact exchange at short range, with spin. DFT starts from a learned potential's guess (PET-MAD or PET-OMat) where that lies near the starting structure, and from the starting structure too where the guess goes far. A few collinear magnetic orders are tried wherever a moment survives, and the relaxation keeps the starting symmetry unless such an order lowers it. All this is at 0 K, for perfectly ordered crystals, without zero-point energy, spin–orbit coupling, a Hubbard U or long-range dispersion forces. Here r²SCAN relaxes each crystal first and searches its magnetic orders. HSEsol then relaxes it again on a coarser k-mesh, and its energy is corrected to the usual mesh by the change that r²SCAN shows between the two. In HSE06, where we tested it, that leaves an error of about 2 meV per atom in an insulator, and up to 20 in a metal. Where both functionals give a crystal no moments and a gap of over 0.15 eV, and r²SCAN shows that the coarser mesh displaces its structure, that is corrected in the same way.", "caveats": ["HSEsol keeps HSE06's screening length, which HSE06's authors chose partly by its agreement with 13 solids' measured band gaps, and this crystal may have been among them."]}, "structure": {"cell": {"a": 5.578, "b": 8.504, "c": 6.173}, "sites": [["Li", "4c", 0, 0.3374, 0.25], ["Mg", "4a", 0, 0, 0], ["V", "4c", 0, 0.6455, 0.25], ["O", "8f", 0, 0.2416, 0.5309], ["O", "8g", 0.2442, 0.5205, 0.25]], "relaxed_in": "HSEsol", "starting_structure": "a measured one from the Crystallography Open Database", "before_relaxation": {"space_group": "Cmcm", "cell": {"a": 5.628, "b": 8.612, "c": 6.238}, "sites": [["Li", "4c", 0, 0.3359, 0.25], ["Mg", "4a", 0, 0, 0], ["V", "4c", 0, 0.649, 0.25], ["O", "8f", 0, 0.2416, 0.5314], ["O", "8g", 0.2474, 0.5191, 0.25]]}}, "values": {"volume_Å3_per_atom": 10.46, "density_g_per_cm3": 3.32, "formation_energy_eV_per_atom": -2.65, "band_gap_eV": 5.22, "least_direct_gap_eV": 5.39, "magnetic_order": "none"}, "measured": ["Measured at 293 K: a = 5.628 Å, b = 8.612 Å and c = 6.238 Å (European Journal of Solid State and Inorganic Chemistry 25, 609, 1988; COD 4030193). The relaxed volume is 3.1% smaller. In the measured cell, the relaxed fractional coordinates put every atom within 0.03 Å of its measured place."], "notes_on_the_results": {"notes": ["Relaxed LiMgVO₄: space group Cmcm, 14 atoms in the primitive cell, 10.46 Å³ per atom, 3.32 g/cm³", "Neighbours: Li has 4 O (2 at 1.92 and 2 at 2.07 Å) [LiO₄, with angles of 82, 109 and 130°]. Mg has 6 O (2 at 2.06 and 4 at 2.11 Å) [MgO₆ octahedron, angles 85 to 95°]. V has 4 O (2 at 1.66 and 2 at 1.73 Å) [VO₄ tetrahedron, angles 104 to 111°]. O1 has 1 V at 1.66 Å, 1 Li at 1.92 Å and 1 Mg at 2.06 Å. O2 has 1 V at 1.73 Å, 1 Li at 2.07 Å and 2 Mg at 2.11 Å. The shortest Li–V distance is 2.62 Å, Mg–Mg 3.09 Å, Li–Mg 3.26 Å, Mg–V 3.39 Å and V–V 3.96 Å.", "Formation energy: −2.650 eV per atom, from bcc Li (space group Im-3m), hcp Mg (space group P6_3/mmc), bcc V (space group Im-3m, ferromagnetic in the lowest state that our search found in HSEsol, unlike the real metal) and O₂ molecules.", "Magnetism: no moments.", "r²SCAN had relaxed the crystal to 10.70 Å³ per atom.", "Band gap (HSEsol): 5.22 eV, indirect, from the zone-boundary point k = (0, 1, 0) to Γ. The least direct gap is 5.39 eV, at the zone-boundary point k = (0, 1, 0). On this structure r²SCAN's gap is 3.98 eV, and its least direct gap is 4.14 eV. Here k is in the reciprocal axes of the conventional cell."]}, "run_times": {"this_calculation": ["r²SCAN single point, 4 runs (14 atoms): from 4 s (3×3×3 k-mesh) to 11 s (288 k-points) on 4 vCPUs (AMD EPYC), summing to 33 s.", "r²SCAN relaxation (14 atoms, 60 k-points, 6 steps): 10 s on 4 vCPUs (AMD EPYC).", "HSEsol relaxation (14 atoms, 3×3×3 k-mesh, 5 steps): 37 s on 16 vCPUs (AMD EPYC).", "r²SCAN single point with band energies, 2 runs (14 atoms, 60 k-points): 5 s (bands at 8 k-points) and 8 s (bands at 91 k-points) on 4 vCPUs (AMD EPYC).", "HSEsol single point with band energies (14 atoms, 45 k-points, bands at 1 k-point): 15 s on 16 vCPUs (AMD EPYC).", "Together these used 18 vCPU-minutes."]}}